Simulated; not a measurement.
{"formula": "Rb10Au4O3", "space_group": "I4/mmm", "property": "Bader charges", "method": {"name": "r²SCAN, with Bader's analysis of the density", "program": "our DFT code", "known_error": "In our tests on over 100 crystals, our DFT code's and VASP's mean charges of an element differed by 0.01 e in the median, and by about 0.3 e at most, in perchlorates, where our DFT code's match a calculation with all the electrons."}, "notes": ["A Bader charge is not an oxidation state: in a salt it's usually smaller, and in an alloy it also counts how the atoms share the space.", "Our own script averages the atoms' charges, and gives any maximum of the density on a bond between two like atoms of a non-metal or metalloid to those atoms.", "The values leave out spin–orbit coupling.", "The remaining notes are on the crystal's structure and ground state.", "In an intermetallic compound, boride, carbide or silicide of a transition metal, the gap in r²SCAN can be too wide as well as too narrow."], "structure": {"cell": {"a": 5.502, "c": 39.111}, "sites": [["Rb", "4c", 0, 0.5, 0], ["Rb", "4e", 0, 0, 0.0704], ["Rb", "4e", 0, 0, 0.2094], ["Rb", "8g", 0, 0.5, 0.1391], ["Au", "4e", 0, 0, 0.2997], ["Au", "4e", 0, 0, 0.4313], ["O", "2a", 0, 0, 0], ["O", "4e", 0, 0, 0.1418]], "relaxed_in": "r²SCAN", "starting_structure": "a calculated one from the Alexandria database"}, "values": {"mean_charges_e": {"Rb": 0.78, "Au": -0.83, "O": -1.49}, "mean_basin_volumes_Å3": {"Rb": 29.9, "Au": 55.2, "O": 20.8}}, "ground_state": {"method": "r²SCAN", "program": "our DFT code", "energy_above_hull_meV_per_atom": 19, "magnetic_order": "none"}, "run_times": {"this_property": ["Our DFT code, r²SCAN single point with Bader charges (17 atoms, 81 k-points): 40 s on 4 vCPUs (Intel Xeon)."]}}